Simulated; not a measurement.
{"material": "KTa₀.₇₅Nb₀.₂₅O₃/Sr₀.₅Pb₀.₅SnO₃ on Sr₀.₅Pb₀.₅SnO₃(001)", "family": "junctions of perovskite oxides", "design": {"substrate": "Sr0.5Pb0.5SnO3", "face": "001", "first": "KTa0.75Nb0.25O3", "second": "Sr0.5Pb0.5SnO3"}, "junction": "KTa₀.₇₅Nb₀.₂₅O₃/Sr₀.₅Pb₀.₅SnO₃ on Sr₀.₅Pb₀.₅SnO₃(001)", "structure": "perovskite", "substrate": "Sr₀.₅Pb₀.₅SnO₃", "face": "(001)", "method": {"program": "dft", "version": "0.2.0 for most permittivities and relaxations of superlattices", "settings": "PAW at 520 eV. Each layer is relaxed in r²SCAN as a strained bulk crystal. Its band edges are those of a dielectric-dependent hybrid, which is PBE0 with its share of exact exchange set once to the inverse of the layer's electronic permittivity in r²SCAN. r²SCAN adds the shifts from a finer k-mesh and from spin–orbit coupling. The potentials at the atoms of an r²SCAN superlattice line up the two layers, whose middles are held while the interfaces relax, and the barriers are the mean of its two interfaces'."}, "check_against_measurements": {"summary": "The barrier for holes was compared with five measured junctions (Schafranek et al., 2011; Treske et al., 2015; Baniecki et al., 2017; Kim et al., 2019; Hoffmann et al., 2026), which are too few for a verdict. Two of the five are photoemission values that their authors think 0.3 and 0.4 eV too small, and two more junctions were left out since laboratories disagree. Its mean error was 0.58 eV in a value, more than the measured values' mean size of 0.34 eV, and 0.43 eV in a change between two junctions, which beats predicting no change (0.73 eV) only through one of the five. Two barriers calculated as 1.1 eV were measured as 0.16 and 0.30 eV, and one calculated as −0.54 eV as 0.15 eV. HSE06, which hadn't been chosen beforehand, did better on the same five, with 0.37 eV in a value and 0.16 eV in a change. The barrier for electrons did worse than predicting no change, with a mean error of 1.2 eV on six junctions, whose values were derived from valence offsets and gaps, or from tunnelling fits that their authors call underestimates (Kim et al., 2017 and 2019; Cho et al., 2021). Alloys and the gaps are unchecked.", "properties": {"barrier for holes": {"bar": "missed, with too few cases, an error in a change of 0.43 eV, against a bar of 0.35 and 0.73 for predicting no change, and an error in a value of 0.58 eV, against a bar of 0.17", "least_change_taken_as_resolved": "0.75 eV"}}, "failed": {"barrier for electrons": "an error in a change of 0.83 eV, against a bar of 0.13 and 0.27 for predicting no change"}}, "warnings": "An alloy is one small ordered cell, the interfaces are undoped, and the atoms don't vibrate. Whether a layer could be grown, or would relax its strain, separate or take another structure, is untested. Each bulk layer keeps a centre of inversion, so a ferroelectric is calculated unpolarised. The superlattice's free planes can polarise. In five junctions with a titanate, barring their moves in the plane changed the r²SCAN line-up by up to 0.05 eV. Relaxed in the DFT code's r²SCAN, eleven alloys' lattice constants lay from 0.1% below to 0.8% above the interpolated ones, so an alloy's strains can be out by that much. Two B cations in equal amounts are in rock-salt order, whose gap may be far from a random alloy's. The layers share an AO plane at one interface and a BO₂ plane at the other, and the barriers are the mean of the two. Those planes leave no charge even where the cations' valences differ, so any electron gas is left out.", "definitions": "The barrier for electrons is the second layer's conduction edge less the first's, and that for holes is the first's valence edge less the second's. Of the four methods, the last is the result, and the only one that the check against measurements speaks of. The substrate only sets the lattice in the plane. Strain is positive under tension, against a lattice that in an alloy is interpolated linearly between calculated ones.", "barriers_from_the_first_layer_into_the_second_eV": {"r²SCAN": {"electrons": 0.404, "holes": -0.357}, "HSE06": {"electrons": 0.294, "holes": -0.477}, "dielectric-dependent hybrid": {"electrons": 0.311, "holes": -0.358}, "that hybrid with spin–orbit coupling": {"electrons": 0.347, "holes": -0.363}}, "calculated_alignment": "staggered (type II)", "layers": [{"material": "KTa₀.₇₅Nb₀.₂₅O₃", "is_an_ordered_model_of_an_alloy": true, "strains_along_the_cell_vectors_in_the_plane_percent": [1.7, 1.7], "principal_strains_in_the_plane_percent": [1.7, 1.7], "strain_along_the_growth_percent": -0.59, "mean_bonds_A": {"Ta–O": 2.014, "Nb–O": 2.017}, "mean_B_O_B_angles_degrees": {"in the plane": 180.0, "across the plane": 180.0}, "electronic_permittivity_r2scan": 5.17, "share_of_exact_exchange": 0.193, "orbitals_of_the_edges_r2scan": {"valence": {"O 2p": 1.0}, "conduction": {"O 2p": 0.005, "Ta 5d": 0.432, "Nb 4d": 0.561}}, "gap_eV": {"r²SCAN": 2.18, "HSE06": 3.093, "dielectric-dependent hybrid": 3.351, "that hybrid with spin–orbit coupling": 3.306}, "structure_before_relaxing_A": {"symbols": ["O", "O", "O", "O", "O", "O", "O", "O", "O", "O", "O", "O", "Ta", "Ta", "Ta", "Nb", "K", "K", "K", "K"], "cell": [[5.741, 0.0, 0.0], [0.0, 5.741, 0.0], [0.0, 0.0, 7.902636]], "positions": [[1.291725, 1.578775, -0.197572], [4.162225, 1.291725, 0.197572], [1.578775, 4.449275, -0.197572], [4.449275, 4.162225, 0.197572], [0.287042, 0.0, 1.975659], [2.583458, 2.8705, 1.975659], [1.291725, 1.578775, 4.14889], [4.162225, 1.291725, 3.753746], [1.578775, 4.449275, 4.14889], [4.449275, 4.162225, 3.753746], [-0.287042, 0.0, 5.926977], [3.157542, 2.8705, 5.926977], [0.0, 0.0, 0.0], [2.8705, 2.8705, 0.0], [0.0, 0.0, 3.951318], [2.8705, 2.8705, 3.951318], [2.8705, 0.0, 1.975659], [0.0, 2.8705, 1.975659], [2.8705, 0.0, 5.926977], [0.0, 2.8705, 5.926977]]}, "structure_after_relaxing_A": {"symbols": ["O", "O", "O", "O", "O", "O", "O", "O", "O", "O", "O", "O", "Ta", "Ta", "Ta", "Nb", "K", "K", "K", "K"], "cell": [[5.741, 0.0, 0.0], [0.0, 5.741, 0.0], [4.9e-05, 2.6e-05, 7.936067]], "positions": [[1.435781, 1.435723, 7.936025], [4.305278, 1.435709, 5.1e-05], [1.435771, 4.305318, 7.936017], [4.305268, 4.305303, 4.2e-05], [6.6e-05, 1e-06, 1.982656], [2.870459, 2.870494, 1.984255], [1.432616, 1.432612, 3.968077], [4.30845, 1.432627, 3.967991], [1.432599, 4.308399, 3.968077], [4.308433, 4.308415, 3.96799], [5.740983, 2.5e-05, 5.953411], [2.87059, 2.870532, 5.951812], [-0.0, -0.0, -0.0], [2.8705, 2.8705, -0.0], [2.4e-05, 1.3e-05, 3.968034], [2.870524, 2.870513, 3.968034], [2.870508, 2e-06, 1.987726], [1.9e-05, 2.870516, 1.987687], [2.870541, 2.5e-05, 5.948341], [3e-05, 2.870511, 5.94838]]}}, {"material": "Sr₀.₅Pb₀.₅SnO₃", "is_an_ordered_model_of_an_alloy": true, "strains_along_the_cell_vectors_in_the_plane_percent": [0.0, 0.0], "principal_strains_in_the_plane_percent": [-0.0, -0.0], "strain_along_the_growth_percent": -0.04, "mean_bonds_A": {"Sn–O": 2.064}, "mean_B_O_B_angles_degrees": {"in the plane": 159.1, "across the plane": 158.7}, "electronic_permittivity_r2scan": 4.73, "share_of_exact_exchange": 0.211, "orbitals_of_the_edges_r2scan": {"valence": {"O 2p": 0.749, "Sn 5p": 0.009, "Pb 6s": 0.234}, "conduction": {"O 2s": 0.147, "O 2p": 0.262, "Sn 5s": 0.53, "Sr 5s": 0.016, "Pb 6s": 0.041}}, "gap_eV": {"r²SCAN": 2.227, "HSE06": 2.91, "dielectric-dependent hybrid": 3.304, "that hybrid with spin–orbit coupling": 3.29}, "structure_before_relaxing_A": {"symbols": ["O", "O", "O", "O", "O", "O", "O", "O", "O", "O", "O", "O", "Sn", "Sn", "Sn", "Sn", "Sr", "Pb", "Sr", "Pb"], "cell": [[5.741, 0.0, 0.0], [0.0, 5.741, 0.0], [0.0, 0.0, 8.119]], "positions": [[1.291725, 1.578775, -0.202975], [4.162225, 1.291725, 0.202975], [1.578775, 4.449275, -0.202975], [4.449275, 4.162225, 0.202975], [0.28705, 0.0, 2.02975], [2.58345, 2.8705, 2.02975], [1.291725, 1.578775, 4.262475], [4.162225, 1.291725, 3.856525], [1.578775, 4.449275, 4.262475], [4.449275, 4.162225, 3.856525], [-0.28705, 0.0, 6.08925], [3.15755, 2.8705, 6.08925], [0.0, 0.0, 0.0], [2.8705, 2.8705, 0.0], [0.0, 0.0, 4.0595], [2.8705, 2.8705, 4.0595], [2.8705, 0.0, 2.02975], [0.0, 2.8705, 2.02975], [2.8705, 0.0, 6.08925], [0.0, 2.8705, 6.08925]]}, "structure_after_relaxing_A": {"symbols": ["O", "O", "O", "O", "O", "O", "O", "O", "O", "O", "O", "O", "Sn", "Sn", "Sn", "Sn", "Sr", "Pb", "Sr", "Pb"], "cell": [[5.741, 0.0, 0.0], [0.0, 5.741, 0.0], [0.0, 0.0, 8.115604]], "positions": [[1.287262, 1.582371, 7.800512], [4.112065, 1.24575, 0.253524], [1.628935, 4.49525, 7.86208], [4.453738, 4.158629, 0.315092], [0.378753, 0.066716, 2.028901], [2.495457, 2.912011, 2.028901], [1.287262, 1.582371, 4.372894], [4.112065, 1.24575, 3.804278], [1.628935, 4.49525, 4.311326], [4.453738, 4.158629, 3.74271], [5.362247, -0.066716, 6.086703], [3.245543, 2.828989, 6.086703], [0.0, 0.0, -0.0], [2.8705, 2.8705, -0.0], [0.0, 0.0, 4.057802], [2.8705, 2.8705, 4.057802], [2.8963, -0.130599, 2.028901], [-0.04305, 2.775096, 2.028901], [2.8447, 0.130599, 6.086703], [0.04305, 2.965904, 6.086703]]}}], "superlattice": {"thicknesses_A": {"KTa₀.₇₅Nb₀.₂₅O₃": 21.8, "Sr₀.₅Pb₀.₅SnO₃": 26.4}, "atoms_held": [1, 3, 6, 8, 11, 14, 17, 20, 23, 26, 29, 31, 34, 36, 39, 42, 45, 48, 51, 53, 56, 59, 63, 66, 70, 73, 76, 79, 82, 85, 89, 92, 95, 98, 102, 105, 108, 111, 115, 118], "structure_before_relaxing_A": {"symbols": ["O", "O", "O", "O", "O", "O", "O", "O", "O", "O", "O", "O", "O", "O", "O", "O", "O", "O", "O", "O", "O", "O", "O", "O", "O", "O", "O", "O", "O", "O", "O", "O", "O", "Ta", "Ta", "Ta", "Ta", "Ta", "Ta", "Ta", "Ta", "Nb", "Nb", "Nb", "K", "K", "K", "K", "K", "K", "K", "K", "K", "K", "K", "O", "O", "O", "O", "O", "O", "O", "O", "O", "O", "O", "O", "O", "O", "O", "O", "O", "O", "O", "O", "O", "O", "O", "O", "O", "O", "O", "O", "O", "O", "O", "O", "O", "O", "O", "O", "O", "O", "O", "Sn", "Sn", "Sn", "Sn", "Sn", "Sn", "Sn", "Sn", "Sn", "Sn", "Sn", "Sn", "Sn", "Sr", "Sr", "Sr", "Pb", "Pb", "Pb", "Sr", "Sr", "Sr", "Sr", "Pb", "Pb", "Pb"], "cell": [[5.741, 0.0, 0.0], [0.0, 5.741, 0.0], [0.000135, 7.1e-05, 48.199897]], "positions": [[1.435867, 1.435768, 48.199855], [1.435781, 1.435723, 7.936025], [1.43583, 1.435749, 15.872092], [4.305327, 1.435735, 7.936118], [4.305376, 1.435761, 15.872185], [1.435857, 4.305363, 48.199847], [1.435771, 4.305318, 7.936017], [1.43582, 4.305344, 15.872084], [4.305317, 4.305329, 7.936109], [4.305366, 4.305355, 15.872176], [6.6e-05, 5.741001, 1.982656], [0.000115, 2.7e-05, 9.918723], [0.000164, 5.3e-05, 17.85479], [2.870459, 2.870494, 1.984255], [2.870508, 2.87052, 9.920322], [2.870557, 2.870546, 17.856389], [1.432616, 1.432612, 3.968077], [1.432665, 1.432638, 11.904144], [1.432714, 1.432664, 19.840211], [4.30845, 1.432627, 3.967991], [4.308499, 1.432653, 11.904058], [4.308548, 1.432679, 19.840125], [1.432599, 4.308399, 3.968077], [1.432648, 4.308425, 11.904144], [1.432697, 4.308451, 19.840211], [4.308433, 4.308415, 3.96799], [4.308482, 4.308441, 11.904057], [4.308531, 4.308467, 19.840124], [5.740983, 2.5e-05, 5.953411], [5.741032, 5.1e-05, 13.889478], [2.87059, 2.870532, 5.951812], [2.870639, 2.870558, 13.887879], [2.870688, 2.870584, 21.823946], [0.0, -0.0, -0.0], [4.9e-05, 2.6e-05, 7.936067], [9.8e-05, 5.2e-05, 15.872134], [2.870549, 2.870526, 7.936067], [2.870598, 2.870552, 15.872134], [2.4e-05, 1.3e-05, 3.968034], [7.3e-05, 3.9e-05, 11.904101], [0.000122, 6.5e-05, 19.840168], [2.870524, 2.870513, 3.968034], [2.870573, 2.870539, 11.904101], [2.870622, 2.870565, 19.840168], [2.870508, 5.741002, 1.987726], [2.870557, 2.8e-05, 9.923793], [2.870606, 5.4e-05, 17.85986], [1.9e-05, 2.870516, 1.987687], [6.8e-05, 2.870542, 9.923754], [0.000117, 2.870568, 17.859821], [2.870541, 2.5e-05, 5.948341], [2.87059, 5.1e-05, 13.884408], [3e-05, 2.870511, 5.94838], [7.9e-05, 2.870537, 13.884447], [0.000128, 2.870563, 21.820514], [1.287397, 1.582442, 23.537993], [1.287397, 1.582442, 31.653597], [1.287397, 1.582442, 39.769201], [4.1122, 1.245821, 24.106609], [4.1122, 1.245821, 32.222213], [4.1122, 1.245822, 40.337817], [4.112065, 1.24575, 0.253524], [1.62907, 4.495322, 23.599561], [1.62907, 4.495322, 31.715165], [1.62907, 4.495322, 39.830769], [4.453873, 4.1587, 24.168177], [4.453873, 4.1587, 32.283781], [4.453873, 4.1587, 40.399385], [4.453738, 4.158629, 0.315092], [0.378888, 0.066788, 25.881986], [0.378888, 0.066788, 33.99759], [0.378888, 0.066788, 42.113194], [2.495592, 2.912082, 25.881986], [2.495592, 2.912082, 33.99759], [2.495592, 2.912082, 42.113194], [1.287397, 1.582442, 28.225979], [1.287397, 1.582442, 36.341583], [1.287397, 1.582442, 44.457187], [4.1122, 1.245821, 27.657363], [4.1122, 1.245821, 35.772967], [4.1122, 1.245822, 43.888571], [1.62907, 4.495321, 28.164411], [1.62907, 4.495322, 36.280015], [1.62907, 4.495322, 44.395619], [4.453873, 4.1587, 27.595795], [4.453873, 4.1587, 35.711399], [4.453873, 4.1587, 43.827003], [5.362382, 5.674355, 21.824184], [5.362382, 5.674356, 29.939788], [5.362382, 5.674356, 38.055392], [5.362382, 5.674356, 46.170996], [3.245678, 2.82906, 29.939788], [3.245678, 2.82906, 38.055392], [3.245678, 2.82906, 46.170996], [0.000135, 7.2e-05, 23.853085], [0.000135, 7.2e-05, 31.968689], [0.000135, 7.2e-05, 40.084293], [2.870635, 2.870571, 23.853085], [2.870635, 2.870571, 31.968689], [2.870635, 2.870571, 40.084293], [2.8705, 2.8705, 0.0], [0.000135, 7.2e-05, 27.910887], [0.000135, 7.2e-05, 36.026491], [0.000135, 7.2e-05, 44.142095], [2.870635, 2.870571, 27.910887], [2.870635, 2.870571, 36.026491], [2.870635, 2.870571, 44.142095], [2.896435, 5.610472, 25.881986], [2.896435, 5.610472, 33.99759], [2.896435, 5.610472, 42.113194], [5.698085, 2.775167, 25.881986], [5.698085, 2.775167, 33.99759], [5.698085, 2.775167, 42.113194], [2.844835, 0.130671, 21.824184], [2.844835, 0.130671, 29.939788], [2.844835, 0.130671, 38.055392], [2.844835, 0.130671, 46.170996], [0.043185, 2.965975, 29.939788], [0.043185, 2.965976, 38.055392], [0.043185, 2.965975, 46.170996]]}, "structure_after_relaxing_A": {"symbols": ["O", "O", "O", "O", "O", "O", "O", "O", "O", "O", "O", "O", "O", "O", "O", "O", "O", "O", "O", "O", "O", "O", "O", "O", "O", "O", "O", "O", "O", "O", "O", "O", "O", "Ta", "Ta", "Ta", "Ta", "Ta", "Ta", "Ta", "Ta", "Nb", "Nb", "Nb", "K", "K", "K", "K", "K", "K", "K", "K", "K", "K", "K", "O", "O", "O", "O", "O", "O", "O", "O", "O", "O", "O", "O", "O", "O", "O", "O", "O", "O", "O", "O", "O", "O", "O", "O", "O", "O", "O", "O", "O", "O", "O", "O", "O", "O", "O", "O", "O", "O", "O", "Sn", "Sn", "Sn", "Sn", "Sn", "Sn", "Sn", "Sn", "Sn", "Sn", "Sn", "Sn", "Sn", "Sr", "Sr", "Sr", "Pb", "Pb", "Pb", "Sr", "Sr", "Sr", "Sr", "Pb", "Pb", "Pb"], "cell": [[5.741, 0.0, 0.0], [0.0, 5.741, 0.0], [0.000135, 7.1e-05, 48.199897]], "positions": [[1.424072, 1.387577, 48.010725], [1.435781, 1.435723, 7.936025], [1.411341, 1.420997, 15.862547], [4.305327, 1.435735, 7.936118], [4.283681, 1.450358, 15.880966], [1.419012, 4.355984, 48.022348], [1.435771, 4.305318, 7.936017], [1.412132, 4.321518, 15.864295], [4.305317, 4.305329, 7.936109], [4.28311, 4.289563, 15.882631], [0.04326, 5.750209, 1.972827], [0.000115, 2.7e-05, 9.918723], [-0.000532, 0.003485, 17.85739], [2.790808, 2.865469, 2.034036], [2.870508, 2.87052, 9.920322], [2.802523, 2.867689, 17.846211], [1.403301, 1.414141, 3.999835], [1.432665, 1.432638, 11.904144], [1.427155, 1.394769, 19.926347], [4.287104, 1.451439, 3.961535], [4.308499, 1.432653, 11.904058], [4.266352, 1.4312, 19.790321], [1.399398, 4.330643, 3.994816], [1.432648, 4.308425, 11.904144], [1.430767, 4.350382, 19.909574], [4.283143, 4.300177, 3.957388], [4.308482, 4.308441, 11.904057], [4.266736, 4.311441, 19.779155], [5.711527, 0.000126, 5.959437], [5.741032, 5.1e-05, 13.889478], [2.864609, 2.872627, 5.959871], [2.870639, 2.870558, 13.887879], [2.994021, 2.86926, 21.766778], [-0.025496, 0.014625, 0.015036], [4.9e-05, 2.6e-05, 7.936067], [0.122576, 0.001584, 15.868411], [2.870549, 2.870526, 7.936067], [2.989458, 2.870732, 15.872224], [0.141735, 0.004185, 3.986744], [7.3e-05, 3.9e-05, 11.904101], [0.113406, 0.005567, 19.845038], [3.017747, 2.874048, 3.959063], [2.870573, 2.870539, 11.904101], [3.016479, 2.881265, 19.837098], [2.901196, 5.749632, 1.998781], [2.870557, 2.8e-05, 9.923793], [2.924247, -0.000331, 17.830312], [0.042793, 2.881533, 1.987007], [6.8e-05, 2.870542, 9.923754], [0.072343, 2.869941, 17.851256], [2.906624, 0.003855, 5.963754], [2.87059, 5.1e-05, 13.884408], [0.038459, 2.874442, 5.963987], [7.9e-05, 2.870537, 13.884447], [0.040946, 2.899813, 21.868776], [1.381586, 1.48546, 23.635038], [1.287397, 1.582442, 31.653597], [1.277903, 1.589973, 39.78774], [4.151491, 1.255223, 23.983173], [4.1122, 1.245821, 32.222213], [4.09917, 1.230616, 40.330757], [4.339873, 1.410389, 0.003622], [1.639161, 4.479657, 23.656883], [1.62907, 4.495322, 31.715165], [1.635635, 4.499302, 39.847016], [4.41579, 4.191826, 24.071547], [4.453873, 4.1587, 32.283781], [4.459964, 4.150071, 40.399573], [4.326047, 4.35394, 0.026306], [0.33032, 0.063512, 25.885199], [0.378888, 0.066788, 33.99759], [0.349617, 0.065944, 42.112142], [2.526619, 2.89806, 25.884256], [2.495592, 2.912082, 33.99759], [2.51837, 2.903638, 42.115407], [1.257666, 1.609891, 28.192352], [1.287397, 1.582442, 36.341583], [1.231367, 1.626244, 44.404744], [4.086121, 1.218444, 27.66852], [4.1122, 1.245821, 35.772967], [4.068375, 1.185007, 43.973998], [1.64855, 4.513232, 28.14294], [1.62907, 4.495322, 36.280015], [1.680281, 4.536058, 44.345848], [4.487989, 4.121866, 27.607827], [4.453873, 4.1587, 35.711399], [4.511643, 4.09151, 43.923611], [5.524856, 5.71437, 21.7659], [5.36731, 5.672613, 29.939635], [5.362382, 5.674356, 38.055392], [5.513831, 5.676912, 46.186891], [3.240171, 2.823808, 29.939246], [3.245678, 2.82906, 38.055392], [3.152608, 2.85707, 46.170076], [0.030902, -0.017793, 23.847135], [0.000135, 7.2e-05, 31.968689], [-0.005204, -0.003501, 40.080532], [2.861131, 2.855256, 23.852761], [2.870635, 2.870571, 31.968689], [2.878353, 2.867922, 40.081865], [2.868339, 2.884381, 0.007341], [-0.007192, -0.003974, 27.909484], [0.000135, 7.2e-05, 36.026491], [0.014903, -0.006885, 44.141415], [2.878927, 2.872093, 27.908703], [2.870635, 2.870571, 36.026491], [2.854638, 2.854209, 44.145249], [2.887328, 5.632248, 25.834034], [2.896435, 5.610472, 33.99759], [2.893711, 5.602499, 42.123023], [5.735672, 2.766221, 25.852707], [5.698085, 2.775167, 33.99759], [5.732037, 2.761781, 42.121133], [2.913596, 0.053513, 21.8936], [2.841423, 0.136137, 29.93151], [2.844835, 0.130671, 38.055392], [2.874673, 0.059207, 46.212977], [0.037331, 2.969678, 29.9253], [0.043185, 2.965976, 38.055392], [-0.050052, 2.953156, 46.189988]]}}, "run_times": ["r²SCAN relaxation of a strained layer in the DFT code, 4 runs (20 atoms): 25 to 153 s each on 16 vCPUs (AMD EPYC, Intel Xeon).", "r²SCAN bands and permittivity of a strained layer in the DFT code (20 atoms): 273 s on 16 vCPUs (AMD EPYC).", "r²SCAN, HSE06, dielectric-dependent hybrid and spin–orbit levels of a strained layer in the DFT code, 2 runs (20 atoms): 105 to 219 s each on 16 vCPUs (AMD EPYC, Intel Xeon).", "r²SCAN bands and permittivity of a strained layer in the DFT code (20 atoms): 144 s on 16 vCPUs (Intel Xeon).", "r²SCAN relaxation of the superlattice (120 atoms): 220 s on 16 vCPUs (AMD EPYC)."]}